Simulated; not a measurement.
{"formula": "CsMgCd3As3", "space_group": "Pmm2", "property": "effective masses", "method": {"name": "r²SCAN+rVV10 without spin–orbit coupling or phonons, as the bare bands' conductivity masses, averaged over each edge's carriers at 300 K", "program": "The DFT code and BoltzTraP2 26.3.1", "known_error": "In our tests against HSE06 with spin–orbit coupling, r²SCAN's mean masses were 8% off for the electrons of 12 semiconductors and 13% off for the holes of nine, which were mostly too light."}, "notes": ["A carrier's mass is the harmonic mean over directions.", "The distance to the next band is the least at one k-point, among the states within 0.1 eV of the edge."], "caution": "The crystal's structure or ground state is in some doubt; see the notes after the results.", "values": {"electron_mass_mₑ": 0.16, "electron_masses_by_direction_mₑ": {"along b": 0.14, "along a": 0.17, "along c": 0.17}, "electron_density_of_states_mass_mₑ": 0.14, "effective_density_of_conduction_states_at_300_K_per_cm3": 1.3e+18, "conduction_bottom_at": "Γ", "distance_to_the_next_conduction_band_eV": 0.18, "hole_mass_mₑ": 0.96, "hole_masses_by_direction_mₑ": {"along c": 0.82, "along b": 1.0, "along a": 1.1}, "hole_density_of_states_mass_mₑ": 1.3, "effective_density_of_valence_states_at_300_K_per_cm3": 3.8e+19, "valence_top_at": "Γ", "distance_to_the_next_valence_band_eV": 0.0}, "structure": {"cell": {"a": 4.477, "b": 4.49, "c": 10.766}, "sites": [["Cs", "1a", 0, 0, 0], ["Mg", "1c", 0.5, 0, 0.3383], ["Cd", "1b", 0, 0.5, 0.3369], ["Cd", "1b", 0, 0.5, 0.6616], ["Cd", "1c", 0.5, 0, 0.6604], ["As", "1a", 0, 0, 0.4937], ["As", "1d", 0.5, 0.5, 0.2048], ["As", "1d", 0.5, 0.5, 0.7997]], "relaxed_in": "r²SCAN+rVV10", "starting_structure": "a calculated one from the Open Quantum Materials Database"}, "ground_state": {"method": "r²SCAN+rVV10", "program": "dft", "energy_above_hull_meV_per_atom": 1, "magnetic_order": "none"}, "notes_on_the_results": {"notes": ["The remaining notes are on the crystal's structure and ground state.", "At its size, the gap in r²SCAN+rVV10 is typically 20 to 40% too narrow, by our tests, and can be under half the real one."]}, "run_times": {"this_property": ["r²SCAN+rVV10 single point with band energies, 2 runs (8 atoms, 100 k-points): 18 s (bands at 1 k-point) and 31 s (bands at 56 k-points) on 4 vCPUs (Intel Xeon).", "r²SCAN+rVV10 single point with band energies, 5 runs (8 atoms, 100 k-points): from 17 s (bands at 246 k-points) to 40 s (bands at 189 k-points) on 16 vCPUs (Intel Xeon), summing to 2.1 min.", "BoltzTraP2, band interpolation and Boltzmann transport (8 atoms, 5 bands, 717 irreducible k-points): 21 s on 4 vCPUs (AMD EPYC).", "Together these used 38 vCPU-minutes."]}}